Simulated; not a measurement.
{"formula": "GeVTe3", "space_group": "R-3", "property": "electric field gradients and quadrupole couplings", "method": {"name": "r²SCAN+rVV10", "program": "dft", "known_error": "In our tests on 74 crystals, none a known magnet or with a U, 83 quadrupole couplings lay typically 10% from the measured ones, but small ones can be far off, and in four salts with nearly degenerate d orbitals Fe's Mössbauer splittings were mostly 1.6 to 3 times too large."}, "notes": ["The gradients are for atoms at rest. Vzz is the tensor's principal value of largest size. A coupling is the size of eQVzz/h, for the isotope's tabulated quadrupole moment Q (Stone, IAEA, INDC(NDS)-0833, 2021).", "Spin–orbit coupling is left out, which can move the gradients at and beside Te. In our tests it moved some heavy elements' by next to nothing, and Bi's in Bi₂Se₃ by over half.", "The remaining notes are on the crystal's structure and ground state.", "r²SCAN+rVV10 can give a metal moments that are too large, or that the real one lacks, and can choose the wrong order."], "caution": "Some of these results are doubtful; see the notes after them.", "values": {"sites": {"Ge": {"Vzz_1e21_V_per_m2": -6.34, "asymmetry": 0.34, "isotope": "73Ge", "quadrupole_coupling_size_MHz": 30.1, "highest_NQR_line_MHz": 4.96}, "V": {"Vzz_1e21_V_per_m2": -4.62, "asymmetry": 0.86, "Vzz_axis": "at 77° to its shortest bond (to Te)", "isotope": "51V", "quadrupole_coupling_size_MHz": 5.81, "highest_NQR_line_MHz": 1.15}, "Te": {"Vzz_1e21_V_per_m2": 42.9, "asymmetry": 0.19}}}, "structure": {"cell": {"a": 6.916, "c": 20.416}, "sites": [["Ge", "6c", 0, 0, 0.0585], ["V", "6c", 0, 0, 0.3344], ["Te", "18f", 0.0019, 0.3661, 0.915]], "relaxed_in": "r²SCAN+rVV10", "starting_structure": "a calculated one from the Open Quantum Materials Database"}, "ground_state": {"method": "r²SCAN+rVV10", "program": "dft", "energy_above_hull_meV_per_atom": 44, "magnetic_order": "antiferromagnetic", "kind_of_order_is_decided_in_this_method": false}, "notes_on_the_results": {"notes": ["By Löwdin's projections, V's d orbitals hold 3.73 electrons, and dxy + dx²−y² − (dxz + dyz)/2 − dz² is −0.35, with z along the axis of Vzz. These counts move charge from anions to cations, so they compare only between sites with like neighbours, and to about 0.03 electron. A positive imbalance makes Vzz more positive, but uneven p orbitals, which aren't counted, often outweigh it.", "At Ge and Te, a coarser mesh of k-points may change the gradient by up to a quarter, or by 0.04 × 10²¹ V/m² where it is small.", "The gradients are those of the magnetic state, whose order, uneven filling of the orbitals or slight distortion can give a site a gradient or an asymmetry that the structure's symmetry forbids. Where it makes a site's atoms differ, the largest is given. Vzz runs from +39.5 to +42.9 at Te. An NQR line leaves out the hyperfine field of that order, which would split it.", "Where the asymmetry is near 1, Vzz's sign and axis say little.", "The remaining notes are on the crystal's structure and ground state.", "The magnetic order is undecided, since the lowest states are too close to rank with confidence.", "In its magnetic order, a distortion strains the crystal by up to 0.9% and shifts atoms by up to 0.09 Å, which is averaged out in the structure that is given.", "The ground state's bands, in r²SCAN+rVV10, touch or overlap only slightly, and that functional can close a real gap.", "Spin–orbit coupling takes the ground state's density of states at the Fermi level from 0.09 to 0.23 per eV per atom."]}, "run_times": {"this_property": ["r²SCAN+rVV10 single point with electric field gradients, 2 runs (20 atoms, spin-polarised): 2.5 min (168 k-points) and 6.3 min (360 k-points) on 16 vCPUs.", "r²SCAN+rVV10 single point (20 atoms, 200 k-points, spin-polarised): 3.7 min on 16 vCPUs (AMD EPYC).", "Together these used 3.3 vCPU-hours."]}}